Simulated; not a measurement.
{"formula": "C22H16Cl4CuS18", "space_group": "P-1", "property": "relaxed structure and formation energy", "method": {"name": "r²SCAN+rVV10", "program": "dft", "known_error": "On molecular and organic crystals with hydrogen in our tests, none with a Hubbard U, it put 14 formation energies 0.1 eV per atom below their measured enthalpies, and made volumes 5% too small, on average. Its competing phases and elements may have used any of our builds. Put on one zero, their energies agreed within 0.13 meV per atom in nine of ten, but about one magnetic run in fifty ended in another state."}, "notes": ["The hull is built from a list of measured and predicted phases of these elements, in the same method. Most of those were relaxed by a learned potential and then loosely by DFT, which in a few left the potential's cell as it was.", "In our tests the cohesive energies of 22 transition metals missed by 0.4 eV per atom on average, and a compound carries its elements' errors in proportion.", "The formation energy leaves out zero-point energy, which matters with so much hydrogen.", "The cohesive energy is relative to free atoms, and not to free molecules.", "An organic compound can lie far above the hull and still keep, since its bonds change only over high barriers.", "The groups are judged by their atoms' distances, and leave out bonds to metals.", "A label such as C1 counts that element's sites, in the structure's order.", "Our list of phases has no other structure of this formula, so none was compared.", "r²SCAN binds monovalent Cu in halides too weakly against divalent Cu and the metal, by 0.3 to 0.5 eV for each Cu atom in our tests against measurement. So it makes the real CuCl, CuBr and CuI unstable, and halides with less Cu too stable.", "Without a U, the gap in r²SCAN+rVV10 of a compound with moments on an open d shell can be several times too narrow.", "r²SCAN+rVV10 can choose the wrong magnetic order, or give one to a crystal that really has none."], "caution": "Some of these results are doubtful; see the notes after them.", "values": {"formation_energy_eV_per_atom": 0.044, "energy_above_hull_meV_per_atom": 200, "cohesive_energy_eV_per_atom": 4.41, "band_gap_eV": 0.62, "gap_is_direct": false, "least_direct_gap_eV": 0.64, "density_g_per_cm3": 1.98, "volume_Å3_per_atom": 14.62, "magnetic_order": "ferromagnetic", "kind_of_order_is_decided_in_this_method": false, "net_moment_μB_per_formula_unit": 1.0, "covalent_groups_of_non_metals_per_formula_unit": {"C11H8S9": 2}, "dimensions_of_bonding": 0, "is_polar": false, "nearest_neighbours_Å": {"C–H": 1.08, "C–C": 1.34, "C–S": 1.66, "Cu–Cl": 2.27}, "neighbours": {"Cu": "4 Cl (2 at 2.27 and 2 at 2.28 Å) [CuCl₄ square]", "C1, C3, C4, C5, C8 and C10": "1 C at 1.37 to 1.41 Å and 2 S at 1.66 to 1.75 Å", "C2 and C9": "3 H at 1.09 Å and 1 S at 1.80 to 1.82 Å", "C6": "2 C at 1.41 Å (125° apart) and 1 S at 1.76 Å", "C7 and C11": "1 H at 1.08 to 1.09 Å, 1 C at 1.34 Å and 1 S at 1.72 Å (C–C–S 116 to 118°)", "H1, H2, H3, H4, H5, H6, H7 and H8": "1 C at 1.08 to 1.09 Å", "S1, S2, S3, S4, S5, S7, S8 and S9": "2 C at 1.71 to 1.82 Å (95 to 102° apart)", "S6": "1 C at 1.66 Å", "Cl1 and Cl2": "1 Cu at 2.27 to 2.28 Å"}, "lowest_mixture_of_other_formulas": [{"formula": "C", "share_of_atoms": 0.311}, {"formula": "S", "share_of_atoms": 0.262}, {"formula": "CH4", "space_group": "I-43m", "share_of_atoms": 0.246, "formation_energy_eV_per_atom": -0.258, "structure_is_from": "the Materials Project"}, {"formula": "HCl", "space_group": "Cmc2_1", "share_of_atoms": 0.131, "formation_energy_eV_per_atom": -0.632, "structure_is_from": "the Materials Project"}, {"formula": "CuS2", "space_group": "Pnnm", "share_of_atoms": 0.049, "formation_energy_eV_per_atom": -0.214, "structure_is_from": "the Materials Project"}], "energy_above_that_mixture_meV_per_atom": 200}, "structure": {"cell": {"a": 7.72, "b": 9.305, "c": 13.94, "alpha": 71.65, "beta": 84.93, "gamma": 69.81}, "sites": [["Cu", "1a", 0, 0, 0], ["C", "2i", 0.0095, 0.9983, 0.362], ["C", "2i", 0.0421, 0.4676, 0.1258], ["C", "2i", 0.1395, 0.8789, 0.4322], ["C", "2i", 0.141, 0.7421, 0.7812], ["C", "2i", 0.2691, 0.8195, 0.7574], ["C", "2i", 0.3303, 0.6211, 0.5678], ["C", "2i", 0.3439, 0.2189, 0.775], ["C", "2i", 0.3723, 0.473, 0.6449], ["C", "2i", 0.4192, 0.7685, 0.9422], ["C", "2i", 0.4481, 0.7134, 0.5381], ["C", "2i", 0.4866, 0.7814, 0.2103], ["H", "2i", 0.0222, 0.5881, 0.0744], ["H", "2i", 0.0848, 0.4626, 0.1996], ["H", "2i", 0.1419, 0.3761, 0.0968], ["H", "2i", 0.2781, 0.1345, 0.8189], ["H", "2i", 0.32, 0.7081, 0.9754], ["H", "2i", 0.3661, 0.8945, 0.9392], ["H", "2i", 0.386, 0.8737, 0.154], ["H", "2i", 0.4531, 0.2896, 0.0127], ["S", "2i", 0.0654, 0.1621, 0.2861], ["S", "2i", 0.1127, 0.7018, 0.507], ["S", "2i", 0.1807, 0.556, 0.8699], ["S", "2i", 0.2068, 0.9993, 0.66], ["S", "2i", 0.2123, 0.3773, 0.6797], ["S", "2i", 0.3407, 0.329, 0.4183], ["S", "2i", 0.3485, 0.8989, 0.447], ["S", "2i", 0.4228, 0.6227, 0.2863], ["S", "2i", 0.4845, 0.7472, 0.8174], ["Cl", "2i", 0.0577, 0.8318, 0.1603], ["Cl", "2i", 0.1858, 0.128, 0.0284]], "relaxed_in": "r²SCAN+rVV10", "before_relaxation": {"source": "a measured one from the Crystallography Open Database", "space_group": "P-1", "cell": {"a": 7.789, "b": 9.517, "c": 14.076, "alpha": 70.69, "beta": 85.89, "gamma": 70.63}, "sites": [["Cu", "1a", 0, 0, 0], ["C", "2i", 0.01, 0.9997, 0.3645], ["C", "2i", 0.034, 0.469, 0.1282], ["C", "2i", 0.139, 0.8827, 0.4331], ["C", "2i", 0.143, 0.7407, 0.7768], ["C", "2i", 0.27, 0.818, 0.7539], ["C", "2i", 0.33, 0.6235, 0.5649], ["C", "2i", 0.35, 0.225, 0.7714], ["C", "2i", 0.38, 0.474, 0.6425], ["C", "2i", 0.425, 0.77, 0.9355], ["C", "2i", 0.449, 0.7163, 0.5375], ["C", "2i", 0.484, 0.7794, 0.2131], ["H", "2i", 0.0333, 0.5676, 0.081], ["H", "2i", 0.0744, 0.462, 0.193], ["H", "2i", 0.1248, 0.3868, 0.1081], ["H", "2i", 0.3043, 0.1409, 0.8116], ["H", "2i", 0.347, 0.7078, 0.9684], ["H", "2i", 0.3568, 0.8775, 0.9299], ["H", "2i", 0.4016, 0.8649, 0.1615], ["H", "2i", 0.4711, 0.2641, 0.0213], ["S", "2i", 0.0603, 0.1663, 0.2908], ["S", "2i", 0.1138, 0.7051, 0.5061], ["S", "2i", 0.1847, 0.5551, 0.8667], ["S", "2i", 0.2047, 0.9979, 0.6587], ["S", "2i", 0.2149, 0.3819, 0.6768], ["S", "2i", 0.3418, 0.3277, 0.42], ["S", "2i", 0.3471, 0.8999, 0.449], ["S", "2i", 0.4219, 0.621, 0.2908], ["S", "2i", 0.4836, 0.75, 0.8147], ["Cl", "2i", 0.0491, 0.8371, 0.1625], ["Cl", "2i", 0.1796, 0.126, 0.0312]]}}, "measured": ["Measured at 293 K: a = 7.789 Å, b = 9.517 Å, c = 14.076 Å, α = 70.69°, β = 85.89° and γ = 70.63° (Iwamatsu et al., Journal of Materials Chemistry, 2001; COD 7204019). The relaxed volume is 3.9% smaller. In the measured cell, the relaxed fractional coordinates put every atom but H within 0.10 Å of its measured place, and every H within 0.27 Å. A measured place of H is often rough, above all where it was found with X-rays, which hardly see H and put it too near the atom that it is bonded to."], "notes_on_the_results": {"notes": ["DFT reaches this structure both by itself and after a learned potential has taken the relaxation's first steps. No distortion of lower symmetry was looked for, except any that an order of spins or orbitals brings, so the crystal may be unstable against one.", "Another state ties with parallel spins, which are shown by convention.", "The strongest bonds, judged by their lengths, form separate C₁₁H₈S₉ and CuCl₄ groups, and the shortest contact between those is H–H at 2.25 Å. That joins two of one kind of part, and not parts of different kinds. Between atoms other than H it is S–Cl at 3.12 Å.", "The formation energy is relative to fcc Cu, graphite, H₂ molecules, orthorhombic S₈ and Cl₂ molecules.", "The magnetic order is undecided, since the lowest states are too close to rank with confidence. The spins lie 7.7 Å or more apart and hardly couple, so they would be paramagnetic at all but the lowest temperatures.", "The band gap runs from the top of the valence bands at Γ in the majority spin to the bottom of the conduction bands at the zone-boundary point k = (0.5, 0.5, 0.5) in the other. The least direct gap within one spin lies at the zone-boundary point k = (0, 0.5, 0.5). Here k is in the reciprocal axes of the conventional cell."]}, "run_times": {"relaxation_and_ground_state": ["The learned potential PET-MAD, first guess at the structure, which DFT may not use (61 atoms): 56 s on 4 vCPUs (AMD EPYC).", "r²SCAN+rVV10 single point, 19 runs: from 8 s (61 atoms, 18 k-points, light settings) to 2.9 min (61 atoms, 64 k-points, spin-polarised) on 16 vCPUs, summing to 11 min.", "r²SCAN+rVV10 relaxation, 6 runs (spin-polarised): from 54 s (61 atoms, 60 k-points, 2 steps) to 3.3 min (61 atoms, 24 k-points, 14 steps) on 16 vCPUs, summing to 9.7 min.", "r²SCAN+rVV10 single point with band energies, 2 runs (61 atoms, 64 k-points, spin-polarised): 1.7 min (bands at 76 k-points) and 1.9 min (bands at 110 k-points) on 16 vCPUs (AMD EPYC).", "Together these used 6.6 vCPU-hours."]}}